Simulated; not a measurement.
{"material": "amorphous SiO₂/largely crystalline HfO₂ with an oxide layer of 75% Y and 25% P", "family": "dipole layers between amorphous silica and largely crystalline hafnia", "design": {"dopant": "P", "codopant": "Y", "share": 75}, "added_cations_1e14_per_cm2": {"P": 1.81, "Y": 5.44}, "method": "Learned potentials made this structure. NEP89 quenched the two films, and PET-MAD relaxed them, and then, with every mass set to 25 u, melted the middle of the stack at 5000 K, held it at 3200 K for 4.5 ps, cooled it to 1400 K in 9 ps and then to 100 K, and relaxed it. r²SCAN at 500 eV (PAW, Γ point, dipole correction) then relaxed it for up to 12 steps, towards 0.12 eV/Å. Atoms tagged 0 stayed where the potentials put them, and those tagged 2 moved as one body. The undoped stacks' and crystalline oxides' values were calculated beforehand in the DFT code, with the same PAW files. A threshold shift is the vacuum step of a blank, which is the same stack with a layer of HfO₂, less this stack's. In trials with P alone, no chain of bonds joined the silica to the hafnia in 3 of 16 cells. The shift of such a cell is that of two separate faces with the oxide between them, and not of a bonded gate stack.", "check_against_measurements": "This method missed its check: for six elements, differences between mean shifts were 0.32 V off, where 0.25 was allowed and predicting no change gives 0.44. That supports a large change's direction, and not its size. The other quantities are unchecked. No measured shift was compared for P. Measured with Y alone, in other stacks: −0.14 V for 0.1 nm of its oxide, and −0.22 V for 0.7 nm (Zheng et al., IEEE Transactions on Electron Devices, 2022).", "limits": "There is no silicon channel, gate metal or fixed charge, and the layer was put at the interface by hand. The potentials have no explicit long-range electrostatics. PET-MAD's energies favour large dipoles more than r²SCAN's do, so it probably exaggerates differences between layers. The slab's free faces can set its gap. The melt's height is fixed by an assumed volume for each oxide, which the added thickness mostly repeats.", "note": "This is one small glass. Its step scatters from glass to glass by 0.6 to 1.2 V, depending on the layer, so only the mean of many is a prediction. A state's shares are as the DFT code divides it among the atoms, and another division would give other shares.", "zero_of_the_shifts": "The blank only adds HfO₂ to HfO₂, which should shift nothing, yet its vacuum step lies 0.26 ± 0.05 V from that of the stack with no layer, for an unknown cause. So the zero of these shifts is unsure by about that much, and those from the blank were mostly more negative than the measured ones.", "threshold_shift_of_all_cells_V": {"mean": -0.339, "standard_error": 0.076, "cells": 128, "mean_from_the_stack_with_no_layer": -0.074}, "r2SCAN": {"vacuum_step_hafnia_less_silica_eV": -1.569, "slab_gap_eV": 4.343, "highest_filled_state_shares": {"Si": 0.03, "O": 0.95, "Hf": 0.0, "P": 0.01, "Y": 0.01}, "lowest_empty_state_shares": {"Si": 0.0, "O": 0.42, "Hf": 0.46, "P": 0.0, "Y": 0.12}, "threshold_shift_V": 0.042, "largest_force_left_eV_per_angstrom": 0.137, "dopants": {"P": {"effective_coordination_number": 3.96, "oxygen_bond_angstrom": 1.538, "share_of_its_oxygens_on_Si": 0.12, "share_of_its_oxygens_on_Hf": 0.38}, "Y": {"effective_coordination_number": 5.15, "oxygen_bond_angstrom": 2.276, "share_of_its_oxygens_on_Si": 0.38, "share_of_its_oxygens_on_Hf": 0.54}}, "Si_O_Si_bridges": 43, "oxygens_on_one_Si": 10, "O_O_bonds": 0}, "structure_from_the_learned_potentials": {"cell_angstrom": [10.5, 10.5, 30.0], "elements": "Si Si O O Si O Si O Si Si O O O O O O Si O O Si O O Si O O O O O Si O O O O Si O O Si Si O O Si O Si Si O O Si Si O O O O O O Si O O O O O O O Si O O Si O Si Si O O Si O O O Hf Hf O Hf Hf O Hf Hf O O O O O O Hf O O O O O O O O O Hf Hf O O O Hf Hf O O O Hf O O O O Hf O Hf O O Hf Hf O Hf Hf Hf Hf O O O O O Hf O Hf O O O O O Hf O O O Hf P O O O O O Y O O O O O Y P O Y Y Y O Y O O", "tags": "1010111100011110001000011011000000011001111000111010100111000110000100011122122211121221221112212221211211121222212111221211212111222211212111221111111111111111111111", "positions_angstrom": [[0.898, 3.605, 12.194], [3.743, 7.962, 6.425], [3.058, 7.948, 14.407], [6.683, 7.696, 8.32], [9.73, 6.295, 12.152], [1.316, 7.906, 9.706], [6.132, 9.614, 12.358], [2.707, 5.62, 9.487], [7.82, 4.75, 7.478], [2.595, 2.684, 7.755], [5.491, 1.182, 6.592], [2.003, 9.438, 12.426], [5.753, 5.968, 13.51], [4.814, 9.766, 16.265], [5.851, 9.932, 10.788], [7.615, 5.301, 8.997], [2.109, 6.927, 8.735], [10.08, 1.79, 8.591], [6.225, 6.601, 10.8], [6.416, 6.373, 9.205], [4.412, 10.348, 8.554], [3.906, 3.559, 8.074], [4.159, 0.345, 7.017], [10.163, 7.39, 13.261], [6.887, 8.13, 12.764], [9.396, 4.462, 7.315], [4.726, 2.966, 12.958], [4.238, 1.477, 10.797], [6.806, 7.455, 6.708], [1.114, 6.364, 7.603], [6.284, 1.548, 9.088], [2.072, 2.208, 9.191], [2.573, 7.153, 5.573], [4.028, 4.717, 9.195], [5.128, 5.672, 8.542], [0.047, 2.96, 10.952], [10.197, 8.038, 9.83], [6.64, 1.864, 7.523], [7.368, 5.939, 6.453], [2.425, 3.309, 11.786], [1.313, 3.788, 15.112], [0.399, 5.156, 12.286], [0.556, 10.064, 11.874], [9.496, 8.738, 6.78], [3.752, 9.564, 6.125], [1.523, 3.654, 7.081], [3.11, 9.347, 13.581], [0.626, 1.894, 9.854], [4.555, 4.079, 10.565], [0.493, 5.216, 5.385], [8.197, 5.803, 12.475], [6.892, 3.44, 7.245], [0.726, 3.106, 13.747], [9.544, 8.254, 8.342], [1.056, 6.641, 6.011], [9.638, 6.714, 10.569], [10.013, 9.175, 10.955], [1.006, 0.617, 10.741], [3.296, 7.754, 7.99], [2.926, 1.389, 6.864], [8.011, 1.134, 7.125], [10.269, 0.027, 13.162], [3.994, 2.915, 11.563], [10.473, 7.84, 5.828], [5.292, 7.533, 6.093], [9.605, 1.288, 7.097], [10.063, 10.273, 6.715], [5.181, 0.582, 9.824], [0.107, 3.94, 6.377], [7.954, 8.522, 6.238], [10.096, 2.412, 5.989], [6.743, 6.508, 12.342], [3.221, 2.174, 20.033], [2.278, 7.26, 17.264], [1.842, 4.077, 22.798], [8.561, 0.576, 24.18], [6.922, 2.208, 19.235], [4.56, 7.582, 22.604], [3.315, 0.578, 24.189], [5.976, 2.328, 23.079], [10.172, 8.148, 15.877], [3.661, 5.995, 17.784], [2.002, 2.391, 18.174], [9.812, 4.08, 22.593], [0.27, 2.395, 21.016], [9.811, 0.579, 22.597], [4.611, 2.332, 24.556], [5.616, 9.275, 20.931], [4.56, 0.582, 22.601], [0.728, 5.828, 23.079], [0.503, 3.671, 18.726], [8.3, 0.723, 15.522], [0.334, 9.232, 20.98], [9.81, 7.58, 22.594], [1.841, 7.58, 22.799], [7.8, 7.74, 19.194], [9.859, 2.331, 24.554], [7.419, 9.329, 24.603], [7.418, 5.824, 24.608], [8.947, 7.604, 17.324], [5.976, 9.328, 23.081], [5.499, 0.635, 18.976], [10.076, 8.744, 18.658], [2.168, 2.329, 24.615], [9.8, 7.437, 20.336], [10.129, 0.573, 20.402], [3.4, 5.881, 19.989], [2.169, 9.329, 24.614], [10.052, 6.189, 18.619], [3.313, 7.579, 24.191], [7.09, 0.578, 22.788], [4.561, 4.086, 22.604], [1.84, 0.579, 22.801], [5.1, 7.372, 18.595], [0.728, 2.328, 23.083], [5.694, 2.324, 20.939], [7.195, 5.706, 19.365], [5.808, 5.98, 20.92], [9.86, 9.325, 24.554], [8.564, 7.575, 24.18], [10.038, 4.278, 20.483], [7.417, 2.326, 24.602], [4.32, 0.455, 20.513], [4.415, 7.582, 20.534], [0.727, 9.328, 23.082], [9.64, 4.484, 17.387], [7.091, 4.078, 22.789], [7.284, 8.374, 16.374], [0.222, 4.956, 15.724], [0.928, 0.77, 18.905], [7.087, 7.576, 22.796], [3.313, 4.078, 24.19], [9.859, 5.826, 24.551], [8.564, 4.076, 24.178], [3.223, 9.263, 19.926], [8.381, 3.818, 19.247], [4.61, 5.829, 24.565], [8.315, 0.907, 19.793], [2.167, 5.829, 24.61], [4.26, 3.979, 20.259], [4.826, 5.904, 16.19], [3.285, 4.024, 18.257], [4.612, 9.331, 24.56], [5.973, 5.826, 23.087], [7.775, 2.052, 16.014], [8.56, 5.797, 20.811], [2.98, 0.056, 14.713], [2.832, 0.45, 17.217], [0.616, 5.918, 20.974], [7.087, 0.054, 13.163], [5.33, 7.605, 14.986], [4.668, 9.33, 13.09], [9.003, 2.851, 16.529], [1.471, 2.72, 16.306], [2.614, 4.715, 14.869], [4.373, 1.832, 15.833], [6.251, 9.252, 18.128], [3.827, 0.45, 15.999], [5.819, 4.124, 19.029], [1.683, 9.221, 18.254], [1.161, 6.875, 14.895], [8.747, 9.564, 14.203], [6.946, 2.942, 15.117], [4.944, 3.898, 14.782], [6.949, 1.75, 17.304], [7.99, 5.707, 17.311]]}, "structure_after_r2SCAN": {"cell_angstrom": [10.5, 10.5, 30.0], "elements": "Si Si O O Si O Si O Si Si O O O O O O Si O O Si O O Si O O O O O Si O O O O Si O O Si Si O O Si O Si Si O O Si Si O O O O O O Si O O O O O O O Si O O Si O Si Si O O Si O O O Hf Hf O Hf Hf O Hf Hf O O O O O O Hf O O O O O O O O O Hf Hf O O O Hf Hf O O O Hf O O O O Hf O Hf O O Hf Hf O Hf Hf Hf Hf O O O O O Hf O Hf O O O O O Hf O O O Hf P O O O O O Y O O O O O Y P O Y Y Y O Y O O", "tags": "1010111100011110001000011011000000011001111000111010100111000110000100011122122211121221221112212221211211121222212111221211212111222211212111221111111111111111111111", "positions_angstrom": [[0.872, 3.851, 11.983], [3.743, 7.962, 6.425], [2.793, 7.874, 14.091], [6.683, 7.696, 8.32], [9.585, 6.374, 12.081], [1.294, 7.862, 9.733], [6.049, 9.552, 12.282], [2.71, 5.619, 9.491], [7.82, 4.75, 7.478], [2.595, 2.684, 7.755], [5.491, 1.182, 6.592], [2.02, 9.49, 12.07], [5.666, 5.858, 13.417], [4.326, 9.65, 16.111], [5.769, 9.879, 10.721], [7.615, 5.301, 8.997], [2.109, 6.927, 8.735], [10.08, 1.79, 8.591], [6.163, 6.599, 10.776], [6.416, 6.373, 9.205], [4.412, 10.348, 8.554], [3.906, 3.559, 8.074], [4.159, 0.345, 7.017], [9.866, 7.512, 13.184], [6.8, 8.071, 12.724], [9.396, 4.462, 7.315], [4.496, 2.9, 12.944], [4.191, 1.488, 10.751], [6.806, 7.455, 6.708], [1.114, 6.364, 7.603], [6.284, 1.548, 9.088], [2.072, 2.208, 9.191], [2.573, 7.153, 5.573], [4.028, 4.717, 9.195], [5.128, 5.672, 8.542], [0.032, 3.372, 10.672], [10.192, 8.111, 9.809], [6.64, 1.864, 7.523], [7.368, 5.939, 6.453], [2.389, 3.5, 11.613], [0.851, 3.813, 14.953], [0.418, 5.415, 12.252], [0.538, 10.185, 11.817], [9.496, 8.738, 6.78], [3.752, 9.564, 6.125], [1.523, 3.654, 7.081], [2.978, 9.298, 13.336], [0.584, 2.086, 9.823], [4.608, 4.072, 10.545], [0.493, 5.216, 5.385], [8.121, 5.726, 12.399], [6.892, 3.44, 7.245], [0.609, 3.225, 13.459], [9.544, 8.254, 8.342], [1.056, 6.641, 6.011], [9.486, 6.864, 10.546], [10.042, 9.359, 10.806], [0.808, 1.006, 10.964], [3.296, 7.754, 7.99], [2.926, 1.389, 6.864], [8.011, 1.134, 7.125], [10.347, -0.086, 13.214], [3.921, 2.936, 11.484], [10.473, 7.84, 5.828], [5.292, 7.533, 6.093], [9.605, 1.288, 7.097], [10.063, 10.273, 6.715], [5.163, 0.589, 9.806], [0.107, 3.94, 6.377], [7.954, 8.522, 6.238], [10.096, 2.412, 5.989], [6.664, 6.446, 12.305], [2.436, 1.986, 19.682], [1.815, 7.178, 16.796], [1.0, 3.821, 22.312], [7.719, 0.32, 23.694], [6.191, 2.017, 18.808], [3.718, 7.325, 22.119], [2.473, 0.322, 23.704], [5.134, 2.071, 22.593], [9.9, 8.204, 15.802], [3.014, 5.671, 17.214], [1.266, 2.206, 17.858], [8.97, 3.824, 22.108], [-0.606, 2.081, 20.521], [8.969, 0.322, 22.112], [3.769, 2.075, 24.07], [4.852, 9.058, 20.402], [3.718, 0.325, 22.116], [-0.114, 5.572, 22.594], [-0.166, 3.602, 18.37], [8.2, 0.415, 15.451], [-0.401, 8.968, 20.552], [8.967, 7.323, 22.109], [0.999, 7.324, 22.314], [7.174, 7.557, 18.809], [9.017, 2.074, 24.068], [6.577, 9.073, 24.118], [6.576, 5.568, 24.123], [8.378, 7.576, 16.973], [5.133, 9.072, 22.596], [4.704, 0.529, 18.522], [9.213, 8.855, 18.33], [1.326, 2.072, 24.129], [9.055, 7.21, 19.906], [9.305, 0.221, 19.859], [2.645, 5.693, 19.4], [1.327, 9.072, 24.128], [9.546, 6.236, 18.101], [2.471, 7.322, 23.705], [6.248, 0.322, 22.302], [3.719, 3.829, 22.118], [0.998, 0.322, 22.315], [4.574, 7.086, 18.21], [-0.114, 2.071, 22.597], [4.944, 2.155, 20.475], [6.364, 5.568, 18.853], [4.972, 5.638, 20.461], [9.018, 9.068, 24.068], [7.722, 7.318, 23.695], [9.206, 3.974, 20.063], [6.575, 2.069, 24.117], [3.49, 0.237, 20.013], [3.607, 7.372, 19.993], [-0.115, 9.071, 22.597], [9.055, 4.432, 16.995], [6.249, 3.822, 22.303], [6.732, 8.286, 16.066], [-0.373, 4.913, 15.349], [0.177, 0.574, 18.441], [6.245, 7.32, 22.31], [2.471, 3.822, 23.704], [9.017, 5.569, 24.065], [7.722, 3.819, 23.693], [2.46, 9.04, 19.387], [7.63, 3.592, 18.783], [3.768, 5.572, 24.08], [7.43, 0.551, 19.377], [1.325, 5.572, 24.124], [3.559, 3.812, 19.798], [4.512, 5.651, 15.924], [2.619, 3.755, 17.854], [3.77, 9.074, 24.074], [5.131, 5.569, 22.601], [7.501, 1.706, 15.776], [7.779, 5.586, 20.256], [2.716, 0.012, 14.418], [2.236, 0.338, 16.873], [-0.206, 5.625, 20.519], [7.04, 0.031, 12.981], [5.021, 7.453, 14.826], [4.587, 9.263, 13.013], [8.57, 2.657, 16.352], [0.846, 2.602, 15.98], [2.12, 4.836, 15.155], [3.974, 1.734, 15.726], [5.727, 9.178, 17.955], [3.392, 0.353, 15.81], [5.091, 3.911, 18.488], [0.851, 9.088, 17.601], [0.895, 6.852, 14.726], [8.661, 9.442, 13.938], [6.752, 2.507, 14.735], [4.904, 3.635, 14.783], [6.498, 1.394, 16.926], [7.404, 5.603, 16.927]]}, "run_times": ["melt and quench of 2 cells with the learned potential PET-MAD, 64 runs (166 atoms): 2,109 to 5,119 s each on 4 vCPUs (AMD EPYC, Intel Xeon).", "r²SCAN relaxation, 128 runs (166 atoms): 110 to 1,414 s each on 16 vCPUs (AMD EPYC, Intel Xeon).", "HSE06 single point, 4 runs (166 atoms): 738 to 1,141 s each on 16 vCPUs (Intel Xeon)."]}